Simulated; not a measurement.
{"formula": "MgRh2Zn6", "space_group": "C2/m", "property": "orbital make-up of the electronic states", "method": {"name": "r²SCAN, with Löwdin's projections of the states", "program": "our DFT code", "known_error": "In our tests on 61 crystals, our DFT code and VASP agreed within 0.05 eV on a centre and 1 point on a share nine times in ten, but another choice of orbitals often changes a share by 10 to 60% of itself, and typically moves a centre by 0.1 eV, or by 0.3 for an early metal's d and 0.7 for a metal's p."}, "notes": ["Our DFT code projects the states on free atoms' orbitals, made orthogonal by Löwdin's method, and our own script averages over energy, so counts and shares are approximate.", "A shell's centre is the mean energy of the middle 80% of its filled states, over all its element's atoms, and its marks are the means around their 10% and 90% points. Its count includes its share of the bonds, so a formally empty shell has one too.", "In our tests against measurement (in arXiv:1505.05245 and arXiv:2007.11150), r²SCAN put the d states of Zn and Cd 1.6 to 3.2 eV too high.", "Energies are from the Fermi level, and states are counted down to −12 eV, or −17 for Zn 3d. A shell may have gaps between its marks, so its centre is a mean and needn't be a level. Weight in a distant band can pull a mark far out, and the centre too.", "Densities of states are of both spins, and are converged to about 5%, except beside narrow peaks and in dips. Those at the Fermi level are averaged over about 0.1 eV, so beside a steep edge they take in its tail."], "caution": "Some of these results are doubtful; see the notes after them.", "values": {"filled_shells": {"Rh 4d": {"electrons_per_atom": 8.9, "centre_eV": -2.3, "lower_mark_eV": -4.5, "upper_mark_eV": -0.9}, "Zn 3d": {"electrons_per_atom": 10.0, "centre_eV": -7.61, "lower_mark_eV": -8.2, "upper_mark_eV": -7.1}}, "states_at_the_fermi_level_per_eV_per_atom": 0.31, "mean_states_per_eV_per_atom_in_ranges_from_the_fermi_level": {"−1.5 to 0 eV": 0.51, "−0.3 to 0 eV": 0.32, "0 to 0.3 eV": 0.3, "0 to 1.5 eV": 0.27}, "shares_at_the_fermi_level_percent": {"Rh 4d": 33, "Zn 3d": 2, "the rest": 65}, "states_at_the_fermi_level_per_eV_per_atom_of_its_element": {"Rh 4d": 0.47, "Zn 3d": 0.008}}, "structure": {"cell": {"a": 11.877, "b": 3.676, "c": 6.11, "beta": 109.32}, "sites": [["Mg", "2a", 0, 0, 0], ["Rh", "4i", 0.4392, 0, 0.6687], ["Zn", "4i", 0.1044, 0, 0.6551], ["Zn", "4i", 0.2242, 0, 0.3383], ["Zn", "4i", 0.3319, 0, 0.0039]], "relaxed_in": "r²SCAN", "starting_structure": "a calculated one from the Alexandria database"}, "ground_state": {"method": "r²SCAN", "program": "our DFT code", "energy_above_hull_meV_per_atom": 82, "magnetic_order": "none"}, "notes_on_the_results": {"notes": ["Within 1.5 eV of the Fermi level the density of states, per eV and atom and averaged over about 0.1 eV, is highest (0.83) at the lower end of that range. Within 1.5 eV of the Fermi level it is lowest (0.23) at the upper end of that range.", "The rest of the states lies in shells that aren't named, such as most elements' outer s, or in no orbital, as between the atoms. At the Fermi level it is so large that the named shells are a poor description. Most metals' empty p shells aren't projected on, so their neighbours' counts and shares take in part of that weight."]}, "run_times": {"this_property": ["Our DFT code, r²SCAN single point with density of states (9 atoms, 600 k-points, 4,332-point k-mesh for the density of states): 46 s on 16 vCPUs (AMD EPYC)."]}}